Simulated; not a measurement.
{"step": "MoBr4* + SiH3* → MoBr3* + SiH3Br*", "face": "tetragonal MoSi₂(110)", "about": "Part of a network of reactions for the thermal atomic layer deposition of MoSi2 on itself. The slab was cut from the crystal at rev-vdW-DF2's lattice (a = 3.215, c = 7.867 Å), and is 6.8 Å thick, with its lowest 50% of atoms held and Mo and Si outermost. In rev-vdW-DF2 its surface energy is 8% above that of the lowest face that was tried, (112), at chemical potentials midway between those of the film's equilibria with its two neighbouring solids. In rev-vdW-DF2's tests of this slab with Cl, CO and an adatom, a finer k-mesh than the energies' moved an energy of adsorption by up to 0.005 eV (0.2%), a wider cell (where the site was the same) by 0.007 eV (0.3%), and more held layers by 0.04 eV (2.1%), where the percentages are of those energies' mean size. The film is taken to be this form of the crystal, though it may grow in another, or be amorphous.", "method": "Plane-wave PAW DFT in our DFT code. rev-vdW-DF2 made the structures and vibrations, from starts that learned potentials proposed, and r²SCAN+rVV10, optB88-vdW and RPBE are single points on those structures. optB88-vdW is close kin to rev-vdW-DF2, so their agreement shows little, and RPBE has no dispersion, so it binds large fragments too weakly. A star marks what is adsorbed. Each fragment is alone in its cell on a clean face, where a film that grows is crowded and rough. Energies are electronic, with no zero-point energy unless they say so. The slab is Mo28Si56, with its lowest 42 atoms held, in a cell of 1.25 nm² by 25 Å, with a dipole correction. Its k-mesh is 2×2 shifted for structures and 3×3 for energies, which are extrapolated from a Gaussian smearing of 0.2 eV. Each energy had a search for lower electronic states. rev-vdW-DF2's also tested for a magnet, and the other methods have spin only where it found one. Wavenumbers are with the slab held still, so by the reduced mass the stretch of a bond to one of its atoms is too low, by up to about half where that atom is much the lighter. Reactants and products are each at their lowest found, and apart, from runs that aren't among those timed here. For a metal complex that any cycle doses, a whole silane, H2, O2, O3 and N2O, that is only among the forms in which it lands from the gas. Atoms count as bonded within 1.22 times the sum of their covalent radii plus 0.1 Å, and hollows of different stacking aren't told apart.", "search": "The learned potential PET-MAD began 18 scans and 40 guesses with the bonds half made, and refined the lowest, which it also tried at 24 other places. Another learned potential climbed from 32 copies of the lowest tops. DFT tried 3 of the lowest paths, and a lower one may exist. Moves between sites and conformers are taken to be faster than the step. One calculator jumped between all these structures, which is the likely cause of any warning on its trajectory's energy.", "known_errors": ["Against 15 barriers of small molecules on Ru, Rh, Ir and NiAl, derived from measurements (three are those of functionals that match molecular beams, one of them RPBE), the mean absolute error was 0.41 eV (46% of the mean size) in rev-vdW-DF2, 0.50 (55%) in r²SCAN+rVV10, 0.35 (39%) in optB88-vdW and 0.16 (18%) in RPBE. On average rev-vdW-DF2 put the 7 from the gas 0.56 eV (77%) too low, the 5 splittings on the surface 0.29 eV (31%) too low and the 3 recombinations 0.28 eV (22%) too high. In rev-vdW-DF2, 29 differences between them of over 0.2 eV (0.87 on average) were 58% off, and 86% had the right sign. So rev-vdW-DF2 missed our pass mark (0.2 eV and 25%, with differences under 50% off and 85% right in sign). RPBE met it. Trends between faces are barely tested. No measured case had a halogen, a precursor or a large ligand, or was on Mo or a silicide.", "In all 26 whole reactions that were checked against tabulated enthalpies (of metal halides, carbonyls and RuO₄), all four methods put the way from the gaseous precursor to the film too far uphill, by a mean 1.6 to 1.9 eV a molecule (47% to 57% of the mean size). Their spread doesn't show this error, and how it's shared among the steps is unknown.", "A random 162 steps were searched again on PET-MAD alone, about three times as hard and from another seed. In rev-vdW-DF2 its top was over 0.1 eV lower (about 14% of a typical barrier) in 24, and that much higher in 11. Only 10 of the lower ones were converged saddles that lead to the products, and those were at most 0.5 eV lower.", "As a test of the program alone, VASP made r²SCAN+rVV10 single points on the same structures for 1099 steps of smaller fragments without spin. Its barriers differed from our DFT code's by a mean 0.004 eV (0.6% of their mean size), and by at most 0.03."], "outcome": "The top is a saddle that was converged on DFT's forces, with a negative curvature along its mode. DFT relaxations from its two sides gave the structures before and after it. Those could stop at 0.05 eV/Å, so either may be a shelf and no true minimum.", "top_above_the_reactants_eV": {"rev-vdW-DF2": 0.7, "r²SCAN+rVV10": 0.61, "optB88-vdW": 0.68, "RPBE": 0.7, "range": "0.09 eV, 13% of their mean size (0.09 eV without RPBE)"}, "reaction_energy_eV": {"rev-vdW-DF2": 0.49, "r²SCAN+rVV10": 0.67, "optB88-vdW": 0.48, "RPBE": 0.36, "range": "0.31 eV, 62% of their mean size (0.19 eV without RPBE)", "signs": "agree"}, "rates": {"about": "By transition-state theory, at kT/h over the highest in free energy of the top and the two sides, with no tunnelling, diffusion or count of equivalent paths. Where two fragments meet, a constant is per site, and is to be multiplied by both coverages. The adsorbate's atoms vibrate harmonically on a rigid slab, with imaginary modes and those under 50 cm⁻¹ raised to that, which understates the entropy of what is loosely bound.", "°C": [200, 300, 400], "forward": {"rev-vdW-DF2_zero_point_change_to_the_top_eV": -0.01, "rev-vdW-DF2_prefactor_over_the_top_at_300_°C_per_s": "1.4e+13", "log10_rate_constant_per_s": {"rev-vdW-DF2": [5.8, 7.1, 8.0], "r²SCAN+rVV10": [6.3, 7.6, 8.6], "optB88-vdW": [6.0, 7.3, 8.2], "RPBE": [5.8, 7.1, 8.1], "range": [0.5, 0.5, 0.6], "range_without_RPBE": [0.5, 0.5, 0.6]}}, "backward": {"rev-vdW-DF2_zero_point_change_to_the_top_eV": -0.02, "rev-vdW-DF2_prefactor_over_the_top_at_300_°C_per_s": "4.1e+12", "log10_rate_constant_per_s": {"rev-vdW-DF2": [10.5, 10.9, 11.2], "r²SCAN+rVV10": [13.0, 13.1, 13.1], "optB88-vdW": [10.6, 11.0, 11.2], "RPBE": [9.2, 9.8, 10.3], "range": [3.8, 3.3, 2.8], "range_without_RPBE": [2.5, 2.2, 1.9]}}}, "in_rev-vdW-DF2": {"apart": {"MoBr4*": "Mo to 2 Mo and 2 Si; Br to 1 Mo (×2); Br to 1 Mo and 1 Si (×2)", "SiH3*": "Si to 1 Mo and 1 Si; H to 1 Mo", "MoBr3*": "Mo to 3 Mo and 4 Si; Br to 1 Mo (×3)", "SiH3Br*": "Si to 1 Mo; H to 1 Mo; Br to 1 Mo"}, "along_the_path": {"before": {"eV_against_the_top_on_the_structures_mesh": -0.43, "parting_Mo1–Br2_Å": 2.68, "forming_Br2–Si6_Å": 4.12, "bonded": "Mo to 2 Mo and 2 Si; Br to 1 Mo and 1 Si (×2); Br to 1 Mo (×2); Si to 1 Mo and 2 Si; H to 1 Mo"}, "top": {"eV_against_the_top_on_the_structures_mesh": 0.0, "parting_Mo1–Br2_Å": 4.37, "forming_Br2–Si6_Å": 3.06, "bonded": "Mo to 2 Mo and 2 Si; Br to 1 Mo (×4); Si to 1 Mo and 2 Si; H to 1 Mo"}, "after": {"eV_against_the_top_on_the_structures_mesh": -0.17, "parting_Mo1–Br2_Å": 5.02, "forming_Br2–Si6_Å": 2.6, "bonded": "Mo to 2 Mo and 2 Si; Br to 1 Mo (×4); Si to 1 Mo; H to 1 Mo"}}, "at_the_top": {"bonds_to_the_slab_Å": {"Mo1–Si(s)": [2.38, 2.49], "Mo1–Mo(s)": [3.0, 3.06], "Br2–Mo(s)": [2.64], "Br3–Mo(s)": [2.68], "Br4–Mo(s)": [2.69], "Br5–Mo(s)": [2.79], "Si6–Mo(s)": [2.56], "Si6–Si(s)": [2.67, 2.71], "H8–Mo(s)": [1.88]}, "own_bonds_Å": {"Mo1–Br3": 2.53, "Mo1–Br4": 2.53, "Mo1–Br5": 2.78, "Si6–H7": 1.49, "Si6–H8": 1.65, "Si6–H9": 1.49}, "bader_charge_e": -1.3, "bader_charges_e": {"Mo1": 0.69, "Br2": -0.52, "Br3": -0.47, "Br4": -0.47, "Br5": -0.48, "Si6": 1.76, "H7": -0.61, "H8": -0.56, "H9": -0.62}, "work_function_eV": {"clean": 4.45, "with_it": 4.93}, "d_band_centre_of_the_bonded_atoms_when_clean_eV": -0.11, "moment_of_the_cell_μB": 1.83, "largest_move_of_a_slab_atom_Å": 0.18, "wavenumbers_cm-1": "41i 29 37 47 52 65 81 104 105 114 117 122 143 150 163 211 253 256 332 466 603 689 887 1303 1385 2122 2141", "structure_Å": "Mo1 0.00 0.00 1.95; Br2 -1.34 4.10 2.59; Br3 2.20 1.02 2.66; Br4 -2.40 -0.42 2.65; Br5 0.77 -2.60 2.53; Si6 -0.75 7.07 2.08; H7 -1.97 7.18 2.93; H8 -0.39 8.65 1.79; H9 0.43 6.64 2.89; Si(s) -0.50 1.61 0.13; Si(s) 0.37 -1.11 -0.12; Mo(s) 2.11 0.99 -0.02; Mo(s) -2.19 -0.53 -0.03; Mo(s) -1.34 4.01 -0.05; Mo(s) 1.24 -3.49 -0.08; Si(s) 0.44 5.93 -0.07; Si(s) -2.24 6.46 -0.06; Mo(s) -0.46 8.42 -0.08"}}, "notes": ["In r²SCAN+rVV10 the top lies below the reactants or the products, so the barrier is only the rise to the higher of those."], "run_times": ["a search for a fragment's poses with the learned potential PET-MAD (89 atoms): 1,080 s on 16 vCPUs (AMD EPYC).", "a search for a step's saddles with the learned potential PET-MAD (93 atoms): 2,496 s on 16 vCPUs (Intel Xeon).", "rev-vdW-DF2 search for a saddle and its ends in our DFT code, with the learned potential PET-MAD choosing the steps, 2 runs (93 atoms): 574 to 6,457 s each on 16 vCPUs (AMD EPYC, Intel Xeon).", "rev-vdW-DF2 relaxation of a slab in our DFT code (84 atoms): 23 s on 16 vCPUs (AMD EPYC).", "rev-vdW-DF2 single point on a slab in our DFT code, with a search for lower electronic states, 3 runs (84 to 93 atoms): 23 to 652 s each on 16 vCPUs (AMD EPYC, Intel Xeon).", "r²SCAN+rVV10 single point on a slab in our DFT code, with a search for lower electronic states, 2 runs (84 to 93 atoms): 89 to 277 s each on 16 vCPUs (AMD EPYC).", "optB88-vdW single point on a slab in our DFT code, with a search for lower electronic states, 2 runs (84 to 93 atoms): 34 to 290 s each on 16 vCPUs (AMD EPYC, Intel Xeon).", "RPBE single point on a slab in our DFT code, with a search for lower electronic states, 2 runs (84 to 93 atoms): 37 to 349 s each on 16 vCPUs (AMD EPYC, Intel Xeon).", "searches for saddles and their ends with a learned potential, and not DFT (93 atoms): 16 s on one shared H100.", "rev-vdW-DF2 force constants of an adsorbate by finite differences in our DFT code, 2 runs (93 atoms): 552 to 1,184 s each on 16 vCPUs (AMD EPYC, Intel Xeon)."]}